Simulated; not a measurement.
{"formula": "RbLi2P", "space_group": "Pmmn", "property": "band gap", "method": {"name": "HSE06, without phonons or spin–orbit coupling, but for the values that name the coupling", "program": "dft", "known_error": "In our tests on 150 semiconductors to which it gave 1 to 4 eV, HSE06 missed the measured gap by 0.3 eV on average, and was up to about 1 eV too narrow in ionic ones."}, "values": {"band_gap_eV": 1.51, "gap_type": "direct", "valence_top_at": "Γ", "conduction_bottom_at": "Γ", "least_direct_gap_eV": 1.51, "band_gap_with_spin_orbit_eV": 1.51}, "structure": {"origin_choice": 2, "cell": {"a": 4.341, "b": 6.784, "c": 6.348}, "sites": [["Rb", "2a", 0.25, 0.25, 0.0949], ["Li", "4e", 0.25, 0.0624, 0.5836], ["P", "2b", 0.25, 0.75, 0.3665]], "relaxed_in": "r²SCAN", "starting_structure": "a calculated one, made by putting other elements into a structure from the Materials Project or the Crystallography Open Database and relaxing it with the learned potential PET-OMat"}, "ground_state": {"method": "r²SCAN", "program": "dft", "energy_above_hull_meV_per_atom": 0, "band_gap_eV": 1.25, "magnetic_order": "none"}, "notes_on_the_results": {"notes": ["Spin–orbit coupling doesn't change the gap in r²SCAN on this structure, and so is taken not to change HSE06's."]}, "run_times": {"this_property": ["HSE06 single point with band energies (8 atoms, 72 k-points, bands at 1 k-point): 9 s on 16 vCPUs (AMD EPYC).", "r²SCAN+SOC single point with band energies (8 atoms, 48 k-points, with a search for the band edges over many further k-points): 6 s on 16 vCPUs (AMD EPYC).", "Together these used 4.0 vCPU-minutes.", "Of these, the runs added for a study of the band edges with spin–orbit coupling (methods run: r²SCAN+SOC) used 96 vCPU-seconds.", "A calculation may also rest on runs that weren't added for it."]}}